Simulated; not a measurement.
{"formula": "LaRu2GeSi", "space_group": "I4mm", "property": "relaxed structure and formation energy", "method": {"name": "r²SCAN", "program": "dft", "known_error": "On alloys and other crystals with few anions or none in our tests, it missed measured formation enthalpies by 0.05 eV per atom and volumes by 1.5% on average. Its competing phases and elements may have used any of our builds. Put on one zero, their energies agreed within 0.13 meV per atom in nine of ten, but about one magnetic run in fifty ended in another state."}, "notes": ["A learned potential took the relaxation's first steps, and DFT finished it. No distortion of lower symmetry was looked for, except any that an order of spins or orbitals brings, so the crystal may be unstable against one.", "The hull is built from a list of measured and predicted phases of these elements, in the same method. Most of those were relaxed by a learned potential and then loosely by DFT, which in a few left the potential's cell as it was.", "In our tests the cohesive energies of 22 transition metals missed by 0.4 eV per atom on average, and a compound carries its elements' errors in proportion.", "The states at the Fermi level are averaged over about 0.1 eV.", "Our list of phases has no other structure of this formula, so none was compared."], "values": {"formation_energy_eV_per_atom": -0.845, "energy_above_hull_meV_per_atom": 0, "cohesive_energy_eV_per_atom": 5.86, "band_gap_eV": 0.0, "states_at_fermi_level_per_eV_per_atom": 0.38, "unenhanced_sommerfeld_coefficient_mJ_per_K2_per_mol_of_atoms": 0.9, "density_g_per_cm3": 8.01, "volume_Å3_per_atom": 18.32, "magnetic_order": "none", "dimensions_of_bonding": 3, "is_polar": true, "nearest_neighbours_Å": {"Ru–Si": 2.37, "Ru–Ge": 2.45, "La–Ru": 3.27}, "neighbours": {"La": "8 Ru (4 at 3.27 and 4 at 3.34 Å), 4 Ge at 3.31 Å and 4 Si at 3.34 Å [1 more Si at 3.59 Å]", "Ru": "2 Si at 2.37 Å, 2 Ge at 2.45 Å, 4 Ru at 3.01 Å and 4 La (2 at 3.27 and 2 at 3.34 Å)", "Ge": "4 Ru at 2.45 Å, 1 Si at 2.81 Å and 4 La at 3.31 Å [1 more La at 3.68 Å]", "Si": "4 Ru at 2.37 Å, 1 Ge at 2.81 Å and 4 La at 3.34 Å [1 more La at 3.59 Å]"}, "lowest_mixture_of_other_formulas": [{"formula": "LaRu2Ge2", "space_group": "I4/mmm", "share_of_atoms": 0.5, "formation_energy_eV_per_atom": -0.738, "structure_is_from": "the Materials Project"}, {"formula": "LaRu2Si2", "space_group": "I4/mmm", "share_of_atoms": 0.5, "formation_energy_eV_per_atom": -0.944, "structure_is_from": "the Materials Project"}], "energy_above_that_mixture_meV_per_atom": -4}, "structure": {"cell": {"a": 4.263, "c": 10.078}, "sites": [["La", "2a", 0, 0, 0], ["Ru", "4b", 0, 0.5, 0.2454], ["Ge", "2a", 0, 0, 0.3647], ["Si", "2a", 0, 0, 0.6433]], "relaxed_in": "r²SCAN", "before_relaxation": {"source": "a calculated one from the Open Quantum Materials Database", "space_group": "I4mm", "cell": {"a": 4.282, "c": 10.076}, "sites": [["La", "2a", 0, 0, 0], ["Ru", "4b", 0, 0.5, 0.245], ["Ge", "2a", 0, 0, 0.3677], ["Si", "2a", 0, 0, 0.6403]]}}, "notes_on_the_results": {"notes": ["The formation energy is relative to double hcp La, hcp Ru, diamond Ge and diamond Si.", "The relaxed crystal is itself among the listed phases, one from OQMD.", "No lower state came from starting with parallel spins."]}, "run_times": {"relaxation_and_ground_state": ["The learned potential PET-MAD, first guess at the structure, which DFT may not use (5 atoms): 12 s on 4 vCPUs (AMD EPYC).", "r²SCAN single point, 5 runs (5 atoms): from 6 s (400 k-points, light settings) to 24 s (400 k-points, spin-polarised, light settings) on 4 vCPUs, summing to 74 s.", "r²SCAN relaxation (5 atoms, 400 k-points, 6 steps): 14 s on 4 vCPUs (AMD EPYC).", "r²SCAN single point with band energies (5 atoms, 512 k-points, bands at 210 k-points): 19 s on 4 vCPUs (AMD EPYC).", "Together these used 7.9 vCPU-minutes."]}}